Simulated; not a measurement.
{"title": "Diffusion of C through TiSi, as an interstitial", "series": ["C in silicides, between the sites", "Light impurities in TiSi, between the sites"], "method": "Plane-wave PAW DFT in VASP 6.6.1, in a neutral periodic cell of the ideal crystal, of fixed size, with no spin–orbit coupling. The supercells have no spin, though PBEsol tested the guest's main structures for a moment. The learned potentials PET-MAD-S 1.6 and PET-OMat-S 1.0 proposed structures and shaped the optimiser's steps, and give none of the values. r²SCAN relaxed them with quicker settings: a coarse 2×2×2 k-mesh, a smearing of 0.2 eV, a cutoff of 400 eV, and softer PAW datasets, some with fewer semicore shells. Those also gave the guest's force constants, by central differences with the host held still. Its final energies are single points at 500 eV, with the recommended or harder datasets, on a 5×5×5 mesh in the coarse mesh's density (Harris's energy), extrapolated from a smearing of 0.1 eV to none. For those each structure was given any symmetry that it had within 0.1 Å, and stretched to those datasets' lattice, which was relaxed at 800 eV. r²SCAN+rVV10, PBEsol and RPBE gave single points at those structures on the coarse mesh, stretched to each one's own lattice (for r²SCAN+rVV10 only to first order, by the pressure), and take r²SCAN's correction for the mesh and its force constants. Each relaxed its own gases and elements.", "search": "Between them the potentials found 22 forms and tried 100 paths. r²SCAN's runs on those that could matter numbered 19 for single points, 2 for relaxations and 2 for searches for saddles. Each new saddle that converged was followed down to its ends. Twenty random cases were searched again, harder and from another seed but with the same potentials. They gave no path that was over 0.02 eV (1%) lower. The guest may push out a host atom that stays near, but the crystal has no other defect. In a real film, grain boundaries are often much faster than the lattice.", "definitions": "A migration barrier is the highest saddle of the lowest path found on which the guest can travel without end in those directions, over its lowest form. Directions are on the conventional cell's three axes. The diffusivity is a lone interstitial's, from harmonic transition-state theory for each hop found, summed over the crystal's network of them. It counts only the guest's own vibrations, and leaves out the host's, tunnelling, recrossing, expansion, melting and changes of phase. The theory fails where a barrier is under a few kT, and an error of 0.1 eV is 0.75 decades at 400 °C. The activation energy and D₀ are those of the tangent to ln D against 1/kT. The permeability is the interstitials' steady flux times a film's thickness, with 1 bar of each named gas on one side and no guest on the other. It assumes a dilute solution, surfaces in equilibrium with the gases, and that no compound of the guest forms, so under a reactive gas it's only a coefficient, to be scaled down to the guest's real activity. A relaxation volume is the defect's swelling of the crystal at a fixed shape: the rise in the cell's pressure times its volume, over the bulk modulus for an even scaling of the perfect crystal. A free crystal's can differ much where the crystal is anisotropic or its atoms shift under pressure, and a small one even in sign. The strain energy is roughly what the even swelling would release, and hasn't been taken off.", "known_errors": "The main method was set against measurements of B, C, N or O in compounds: 1 of its activation energies was off by 8% (0.17 eV too high). That had too few cases for a verdict. Any other quantity here is unchecked. In tests, a still finer mesh moved barriers by up to 0.04 eV (3%) in eight cases, harder datasets at 600 eV by up to 0.01 eV (1%) in six, and a self-consistent density by as much in five. The fine mesh's own correction can be 0.2 eV (about 10%), so the path that the coarse one chose may not be quite the lowest. The cell's size wasn't tested. Relaxation volumes come from the coarse mesh, and were up to 12% off for five interstitials, and probably about 20% for copper's vacancy, though one doubtful test gave 50%. A hop that seemed to lie well under the highest had only one single point, which can miss its top.", "host": {"name": "TiSi", "structure": "FeB type", "space_group": "Pnma (62)", "r²SCAN lattice constants, Å": [6.513, 3.634, 4.994], "r²SCAN bulk modulus, under a uniform stretch with no relaxation, GPa": 155, "supercell": "96 sites, about 12 Å or more from their images", "formation energy, eV per atom": {"r²SCAN": -0.8, "r²SCAN+rVV10": -0.82, "PBEsol": -0.85, "RPBE": -0.74}, "r²SCAN mean Bader charges, e": {"Ti": 1.23, "Si": -1.23}}, "traps": "In r²SCAN, the Si vacancy binds this guest by 2.46 eV. In r²SCAN, the Ti vacancy binds this guest by 0.65 eV. Such traps lower the effective diffusivity, but not the steady permeation by interstitials.", "values": {"migration barrier along [0 1 0], eV": {"static": {"r²SCAN": 1.5, "r²SCAN+rVV10": 1.52, "PBEsol": 1.56, "RPBE": 1.42}, "with zero-point energies": {"r²SCAN": 1.48, "r²SCAN+rVV10": 1.5, "PBEsol": 1.55, "RPBE": 1.41}}, "migration barrier in all three dimensions, eV": {"static": {"r²SCAN": 1.78, "r²SCAN+rVV10": 1.81, "PBEsol": 1.8, "RPBE": 1.67}, "with zero-point energies": {"r²SCAN": 1.76, "r²SCAN+rVV10": 1.79, "PBEsol": 1.78, "RPBE": 1.65}}, "agreement": "r²SCAN, r²SCAN+rVV10, PBEsol and RPBE put the lowest static barrier from 1.42 to 1.56 eV, a spread of 9% of r²SCAN's value.", "diffusivity in the fastest direction": {"direction, in r²SCAN at 400 °C": "along [0 1 0]", "log₁₀ D, with D in m²/s": {"100 °C": {"r²SCAN": -26.9, "r²SCAN+rVV10": -27.2, "PBEsol": -27.8, "RPBE": -25.8}, "400 °C": {"r²SCAN": -17.9, "r²SCAN+rVV10": -18.1, "PBEsol": -18.4, "RPBE": -17.3}, "800 °C": {"r²SCAN": -13.7, "r²SCAN+rVV10": -13.8, "PBEsol": -14.0, "RPBE": -13.3}}, "activation energy at 400 °C, eV": {"r²SCAN": 1.5, "r²SCAN+rVV10": 1.52, "PBEsol": 1.57, "RPBE": 1.42}, "log₁₀ D₀ at 400 °C, with D₀ in m²/s": {"r²SCAN": -6.7, "r²SCAN+rVV10": -6.7, "PBEsol": -6.7, "RPBE": -6.7}}, "diffusivity in the slowest direction": {"direction, in r²SCAN at 400 °C": "along [0 0 1]", "log₁₀ D, with D in m²/s": {"100 °C": {"r²SCAN": -30.2, "r²SCAN+rVV10": -30.5, "PBEsol": -30.4, "RPBE": -28.5}, "400 °C": {"r²SCAN": -19.5, "r²SCAN+rVV10": -19.7, "PBEsol": -19.6, "RPBE": -18.5}, "800 °C": {"r²SCAN": -14.5, "r²SCAN+rVV10": -14.6, "PBEsol": -14.6, "RPBE": -13.9}}, "activation energy at 400 °C, eV": {"r²SCAN": 1.78, "r²SCAN+rVV10": 1.81, "PBEsol": 1.79, "RPBE": 1.66}, "log₁₀ D₀ at 400 °C, with D₀ in m²/s": {"r²SCAN": -6.2, "r²SCAN+rVV10": -6.2, "PBEsol": -6.2, "RPBE": -6.1}}, "log₁₀ of the permeability in the fastest direction, in atoms m⁻¹ s⁻¹": {"under CH₄ and H₂": {"100 °C": {"r²SCAN": -28.1, "r²SCAN+rVV10": -26.6, "PBEsol": -27.1, "RPBE": -27.5}, "400 °C": {"r²SCAN": -3.4, "r²SCAN+rVV10": -2.6, "PBEsol": -2.8, "RPBE": -3.1}, "800 °C": {"r²SCAN": 8.4, "r²SCAN+rVV10": 8.9, "PBEsol": 8.7, "RPBE": 8.6}}}}, "the lowest form, in r²SCAN": {"form": "The guest lies 1.82 Å from the nearest site, which is one of Ti.", "guest's nearest atoms' distances, Å": {"Si": [1.91, 1.93], "Ti": [2.0, 2.0, 2.43, 2.47]}, "guest's Bader charge, e": -2.27, "guest's Bader volume, Å³": 12.7, "quanta of the guest's vibrations, meV": [45, 81, 91], "relaxation volume, Å³": 5.4, "strain energy of the fixed cell, eV": 0.01, "atoms around the guest (x y z from it, Å)": "Si -1.90 0.00 -0.23; Si 1.42 0.00 -1.31; Ti -0.03 2.00 -0.11; Ti -0.03 -2.00 -0.11; Ti 2.16 0.00 1.11; Ti -0.95 0.00 2.28; Ti -0.98 0.00 -2.60; Si 0.84 1.86 2.33; Si 0.84 -1.86 2.33; Si -2.45 1.85 1.24; Si -2.45 -1.85 1.24; Si 0.82 1.85 -2.72; Si 0.82 -1.85 -2.72"}, "the highest saddle for travel along [0 1 0], in r²SCAN": {"on a hop in which": "the guest moves 2.73 Å", "form": "The guest lies 1.59 Å from the nearest site, which is one of Ti.", "guest's nearest atoms' distances, Å": {"Ti": [1.92, 1.92], "Si": [1.95, 1.95]}, "guest's Bader charge, e": -2.0, "guest's Bader volume, Å³": 13.0, "quanta of the guest's vibrations across the path, meV": [65, 112], "relaxation volume, Å³": 8.5, "strain energy of the fixed cell, eV": 0.02, "atoms around the guest (x y z from it, Å)": "Ti 1.37 -1.07 -0.81; Ti -1.37 1.07 0.81; Si 0.24 -0.89 1.72; Si -0.24 0.89 -1.72; Ti -2.10 -0.90 -1.81; Ti 2.10 0.90 1.81; Ti 1.16 2.71 -0.61; Ti -1.16 -2.71 0.61; Si -3.04 -0.91 0.74; Si 3.04 0.91 -0.74; Si 0.29 2.75 1.81; Si -0.29 -2.75 -1.81; Si 0.30 -0.93 -3.25; Si -0.30 0.93 3.25"}, "the highest saddle for travel in all three dimensions, in r²SCAN": {"on a hop in which": "the guest moves 3.26 Å", "form": "The guest lies 1.6 Å from the nearest site, which is one of Ti.", "guest's nearest atoms' distances, Å": {"Ti": [1.92, 1.93], "Si": [1.95, 2.04, 2.08]}, "guest's Bader charge, e": -2.14, "guest's Bader volume, Å³": 12.5, "quanta of the guest's vibrations across the path, meV": [62, 110], "relaxation volume, Å³": 9.3, "strain energy of the fixed cell, eV": 0.03, "atoms around the guest (x y z from it, Å)": "Ti 0.61 -1.03 -1.50; Ti -0.51 1.21 1.41; Si 1.37 -0.80 1.12; Si -1.87 -0.81 0.10; Si -1.21 0.97 -1.38; Ti -0.42 -2.67 1.18; Ti 2.83 1.00 -0.04; Ti 0.58 2.83 -1.29; Si -1.30 -2.69 -1.41; Si 2.00 0.97 -2.47; Si 1.44 2.84 1.13; Si -1.87 2.85 0.06; Si 1.99 1.02 2.58"}, "path": {"about": "These hops can be repeated without end, with any steps between forms that differ by under 0.35 Å, which are taken to have no barrier and aren't listed. Energies here are r²SCAN's with the quicker settings, which can be 0.1 eV or more off, over form A, which is the lowest. A form with no energy wasn't fully relaxed in DFT, and its shape may be a learned potential's. A is in none of these hops, so the barrier includes their forms' height over it, and reaching them from A may cost more.", "forms": {"A": {"energy, eV": 0.0, "form": "The guest lies 1.82 Å from the nearest site, which is one of Ti.", "guest's nearest atoms' distances, Å": {"Si": [1.91, 1.93], "Ti": [2.0, 2.0, 2.43, 2.47]}}, "B": {"energy, eV": null, "form": "The guest lies 1.86 Å from the nearest site, which is one of Ti.", "guest's nearest atoms' distances, Å": {"Si": [1.93, 1.97], "Ti": [2.03, 2.03, 2.25, 2.28]}}, "C": {"energy, eV": 0.03, "form": "The guest lies 1.78 Å from the nearest site, which is one of Ti.", "guest's nearest atoms' distances, Å": {"Ti": [1.98, 2.0, 2.27, 2.27], "Si": [2.03, 2.03]}}}, "hops": [{"from": "B", "to": "C", "top, eV": null, "note": "No saddle was shown to join these forms. The path is a learned potential's or a straight one, which DFT checked only by single points."}, {"from": "C", "to": "C", "in which": "the guest moves 2.73 Å", "top, eV": 1.51}, {"from": "C", "to": "B", "top, eV": null, "note": "No saddle was shown to join these forms. The path is a learned potential's or a straight one, which DFT checked only by single points."}]}, "run_times": ["a perfect crystal, relaxed in r²SCAN in VASP, 5 runs (2 to 8 atoms): 68 to 1,187 s each on 32 vCPUs (AMD EPYC, Intel Xeon).", "a perfect crystal, relaxed in PBEsol in VASP, 4 runs (2 to 8 atoms): 35 to 664 s each on 32 vCPUs (AMD EPYC).", "a perfect crystal, relaxed in RPBE in VASP, 4 runs (2 to 8 atoms): 33 to 858 s each on 32 vCPUs (AMD EPYC, Intel Xeon).", "a perfect crystal, relaxed in r²SCAN+rVV10 in VASP, 4 runs (2 to 8 atoms): 68 to 810 s each on 32 vCPUs (AMD EPYC, Intel Xeon).", "a reference gas, relaxed in r²SCAN in VASP, with its vibrations, 2 runs (2 to 5 atoms): 197 to 443 s each on 16 vCPUs (AMD EPYC).", "a reference gas, relaxed in PBEsol in VASP, with its vibrations, 2 runs (2 to 5 atoms): 195 to 223 s each on 16 vCPUs (AMD EPYC).", "a reference gas, relaxed in RPBE in VASP, with its vibrations, 2 runs (2 to 5 atoms): 90 to 269 s each on 16 vCPUs (AMD EPYC, Intel Xeon).", "a reference gas, relaxed in r²SCAN+rVV10 in VASP, with its vibrations, 2 runs (2 to 5 atoms): 550 to 2,214 s each on 16 vCPUs (AMD EPYC).", "single points in r²SCAN and r²SCAN+rVV10 in VASP, with Bader charges by critic2, and r²SCAN's levels on the fine mesh, 5 runs (96 to 97 atoms): 2,287 to 5,980 s each on 32 vCPUs (AMD EPYC, Intel Xeon).", "a PBEsol single point in VASP, on the coarse mesh, 5 runs (96 to 97 atoms): 507 to 663 s each on 16 vCPUs (AMD EPYC, Intel Xeon).", "a RPBE single point in VASP, on the coarse mesh, 5 runs (96 to 97 atoms): 400 to 911 s each on 16 vCPUs (AMD EPYC, Intel Xeon).", "a search for forms and paths with the learned potential PET-MAD-S 1.6, which only proposes structures (97 atoms): 731 s on 8 vCPUs (AMD EPYC).", "a search for forms and paths with the learned potential PET-OMat-S 1.0, which only proposes structures (97 atoms): 750 s on 8 vCPUs (AMD EPYC).", "the choice of the next runs, with any further paths from the learned potential PET-MAD-S 1.6, 3 runs: 2 to 138 s each on 4 vCPUs (AMD EPYC).", "a r²SCAN single point in VASP, to screen a proposed structure, 19 runs (97 atoms): 352 to 1,374 s each on 16 vCPUs (AMD EPYC, Intel Xeon).", "a r²SCAN relaxation in VASP, with the guest's force constants, 2 runs (97 atoms): 1,199 to 1,710 s each on 32 vCPUs (AMD EPYC, Intel Xeon).", "a r²SCAN search for a saddle in VASP, with the guest's force constants and a descent to its ends, 2 runs (97 atoms): 2,399 to 7,322 s each on 32 vCPUs (AMD EPYC).", "PBEsol single points in VASP, with and without spin, 2 runs (97 atoms): 1,072 to 1,637 s each on 16 vCPUs (AMD EPYC)."]}